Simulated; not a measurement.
{"formula": "Sr3Hf2O7", "space_group": "I4/mmm", "property": "band gap under pressure", "method": {"name": "r²SCAN, from cells of slightly less and more volume with the shape and atoms relaxed, at 0 K", "program": "dft", "known_error": "In our tests of r²SCAN on nine mostly stiff crystals without moments, the gap's dE/d ln V was on average 1.0 eV from the measured one and its dE/dP 7 meV per GPa, though a soft crystal's error per GPa can be many times that."}, "notes": ["The slopes leave out spin–orbit coupling, which can change them.", "The remaining notes are on the crystal's structure and ground state.", "The gap in r²SCAN is typically 20 to 30% too narrow, by our tests."], "caution": "Some of these results are doubtful; see the notes after them.", "structure": {"cell": {"a": 4.108, "c": 20.902}, "sites": [["Sr", "2a", 0, 0, 0], ["Sr", "4e", 0, 0, 0.1865], ["Hf", "4e", 0, 0, 0.4004], ["O", "2b", 0, 0, 0.5], ["O", "4e", 0, 0, 0.3014], ["O", "8g", 0, 0.5, 0.0979]], "relaxed_in": "r²SCAN", "starting_structure": "a calculated one from the Alexandria database"}, "values": {"gap_slope_with_pressure_meV_per_GPa": 10.1, "gap_slope_with_log_volume_eV": -1.48, "least_direct_gap_slope_with_log_volume_eV": -0.03, "hydrostatic_bulk_modulus_GPa": 146}, "ground_state": {"method": "r²SCAN", "program": "dft", "energy_above_hull_meV_per_atom": 27, "band_gap_eV": 4.28, "band_gap_with_spin_orbit_eV": 4.26, "magnetic_order": "none"}, "notes_on_the_results": {"notes": ["With 2% less and more volume (steps of 0.02 in ln V), and the shape and atoms relaxed, the pressure changes by +3.05 and −2.79 GPa, which is a bulk modulus of 146 GPa. Each 1% of volume changes a by 0.32% and c by 0.36%.", "The r²SCAN gap changes by +28 meV when squeezed and by −31 meV when stretched, so dE/d ln V is −1.48 eV and dE/dP is 10.1 meV per GPa.", "The least direct gap changes by −1 meV when squeezed and by −3 meV when stretched, so its dE/d ln V is −0.03 eV and its dE/dP is 0.2 meV per GPa. The two sides differ, so that slope is rough.", "A slope of under 1 eV in the volume is within the method's error, so even its sign is unsure.", "The remaining notes are on the crystal's structure and ground state.", "Another structure of this formula, one from the Materials Project in space group Ccce, lies 15 meV per atom below the crystal."]}, "run_times": {"this_property": ["r²SCAN relaxation in a fixed cell, 5 runs (12 atoms, 243 k-points): from 7 s (2 steps) to 11 s (4 steps) on 16 vCPUs (AMD EPYC), summing to 45 s.", "r²SCAN single point with band energies, 3 runs (12 atoms, 64 k-points, bands at 27 k-points): 10 to 13 s each on 4 vCPUs (AMD EPYC), summing to 34 s.", "Together these used 14 vCPU-minutes."]}}